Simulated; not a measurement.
{"formula": "Cu2CdGeTeSe3", "space_group": "Cm", "property": "piezoelectric response", "method": {"name": "r²SCAN+rVV10, from the Berry phases and stresses of strained cells, the Born charges and the vibrations at Γ, at 0 K, with the response to a field in r²SCAN", "program": "dft", "known_error": "In our tests of r²SCAN on three crystals like wurtzite, d₃₃ was 2 to 20% from the measured one, and a soft crystal's coefficients, or those whose electrons' and atoms' parts largely cancel, can be much further off."}, "notes": ["The coefficients are the independent ones of one domain, in Voigt's notation, with x along a and y in the plane of a and b. e is for a held strain, and d for a free crystal.", "The values leave out spin–orbit coupling.", "The remaining notes are on the crystal's structure and ground state.", "The ground state's two gaps alone don't show whether spin–orbit coupling has inverted the bands.", "r²SCAN+rVV10 puts Cu's and Ag's filled d levels too high, so such a compound's gap is typically 0.6 to 1.1 eV too narrow, and can close."], "caution": "Some of these results are doubtful; see the notes after them.", "structure": {"cell": {"a": 8.29, "b": 8.259, "c": 6.937, "beta": 125.91}, "sites": [["Cu", "4b", 0, 0.2365, 0], ["Cd", "2a", 0.4921, 0, 0.4749], ["Ge", "2a", 0.978, 0, 0.4824], ["Te", "2a", 0.3632, 0, 0.7678], ["Se", "2a", 0.8868, 0, 0.7536], ["Se", "4b", 0.3545, 0.2704, 0.2157]], "relaxed_in": "r²SCAN+rVV10", "starting_structure": "a calculated one from the Open Quantum Materials Database"}, "values": {"largest_longitudinal_e_C_per_m2": null, "largest_longitudinal_d_pC_per_N": null, "largest_shear_d_pC_per_N": null, "size_of_hydrostatic_d_pC_per_N": null, "largest_longitudinal_g_mV_m_per_N": null, "largest_thickness_coupling_k2_percent": null, "largest_shear_thickness_coupling_k2_percent": null, "largest_clamped_film_e31f_C_per_m2": null, "largest_harvesting_figure_GPa": null, "e_C_per_m2": null, "d_pC_per_N": null}, "ground_state": {"method": "r²SCAN+rVV10", "program": "dft", "energy_above_hull_meV_per_atom": 17, "magnetic_order": "none"}, "notes_on_the_results": {"notes": ["The numbers that follow are only as calculated, and are too unsure to count as results. In r²SCAN+rVV10 the least direct gap is only 0.14 eV, under our limit of 0.3 eV, below which the response to a field may not be converged.", "Piezoelectric stress coefficients, with x along a and y in the plane of a and b: e₁₁ = 0.02, e₁₂ = 0.03, e₁₃ = 0.00, e₁₅ = 0.10, e₂₄ = −0.06, e₂₆ = −0.04, e₃₁ = 0.01, e₃₂ = −0.05, e₃₃ = 0.06 and e₃₅ = −0.02 C/m².", "Elastic constants, with the atoms free and no field: C₁₁ = 105, C₁₂ = 35.9, C₁₃ = 53.1, C₂₂ = 103, C₂₃ = 54.4, C₃₃ = 78.6, C₄₄ = 32.4, C₅₅ = 33.1, C₆₆ = 14.7, C₁₅ = 0.1, C₂₅ = 0.5, C₃₅ = 0.4 and C₄₆ = −0.5 GPa.", "The longitudinal e is largest in size along (x, y, z) = (−0.68, 0.00, 0.74), at +0.10 C/m². Of that, −0.64 comes from the electrons with the atoms held, and +0.74 from the atoms' shifts.", "A plate's most nearly longitudinal thickness vibration has a coupling k² of up to 0.1%, with the plate's normal along (x, y, z) = (−0.63, 0.00, 0.77). Along it, the static permittivity with the cell held is 15.7, and the stiffness against stretching is 102 GPa. A shear thickness vibration's k² is up to 0.2%, with the normal along (x, y, z) = (−0.99, 0.00, 0.12). Its motion is along (x, y, z) = (0.14, 0.00, 0.99), with an e of 0.10 C/m² in size and a stiffness at zero field of 32.3 GPa. The static permittivity along that normal is 14.9.", "In a film that its substrate holds in the plane, the transverse coefficient e₃₁,f, which is the charge on its faces for a stretch in the plane, is up to 0.12 C/m² in size, with the film's normal along (x, y, z) = (−0.72, 0.00, 0.69). With that normal, e₃₁,f is −0.12 C/m² for a stretch along (x, y, z) = (0.00, 1.00, 0.00), against −0.09 for one across that. Of the −0.12, +0.57 comes from the electrons with the atoms held, and −0.69 from the atoms' shifts. The harvesting figure e₃₁,f²/ε is up to 0.1 GPa, with the normal along (x, y, z) = (−0.73, 0.00, 0.69), where the film's relative permittivity is 15.6.", "In size, the largest longitudinal d is 2.3 pC/N, along (x, y, z) = (−0.41, 0.00, 0.91). The largest voltage coefficient g of a plate with electrodes on its faces, which is d over the free crystal's permittivity, both along its normal, is 15.9 mV m/N, along (x, y, z) = (−0.43, 0.00, 0.90). The largest shear coefficient of any cut is 3.5 pC/N in size, with the field along (x, y, z) = (−0.96, 0.00, 0.30), and the shear in a plane that contains the field. The hydrostatic coefficient, which is the polarisation that an equal pressure on all sides gives, is 0.3 pC/N in size.", "The electrons' and the atoms' parts largely cancel, so e and the figures that follow from it are rough."]}, "run_times": {"this_property": ["r²SCAN+rVV10 finite-difference Γ-point phonons with their ground state (8 atoms, 200 k-points): 2.5 min on 16 vCPUs (AMD EPYC).", "r²SCAN DFPT permittivity and Born charges with their ground state (8 atoms, 200 k-points, 847-point k-mesh for the density and further k-points of its own for the field's response): 3.9 min on 16 vCPUs (AMD EPYC).", "r²SCAN+rVV10 single point with Berry-phase polarisation, 9 runs (8 atoms, 448 k-points): 56 s to 2.2 min each on 16 vCPUs (AMD EPYC), summing to 13 min.", "Together these used 5.2 vCPU-hours."]}}